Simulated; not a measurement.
{"formula": "YRhAg", "space_group": "P6_3/mmc", "property": "plasma frequency and Fermi velocity", "method": {"name": "r²SCAN", "program": "The DFT code and BoltzTraP2 26.3.1", "known_error": "In our tests on 28 metals, its plasma frequencies missed the measured ones by 13% in the median and were mostly too high, most of all in the magnets Fe and FeSn, at 1.7 and 2.6 times the measured."}, "notes": ["BoltzTraP2 interpolated the bands from 900 irreducible k-points. The sums over the Fermi surface are at 300 K, without spin–orbit coupling. The plasma frequency is Drude's, unscreened. All electrons are taken to have one mean free path λ, which isn't calculated. Correlations that make electrons heavier are left out."], "structure": {"cell": {"a": 4.882, "c": 5.615}, "sites": [["Y", "2c", "1/3", "2/3", 0.25], ["Rh", "2d", "1/3", "2/3", 0.75], ["Ag", "2a", 0, 0, 0]], "relaxed_in": "r²SCAN", "starting_structure": "a calculated one from the Alexandria database"}, "values": {"plasma_frequency_eV": 4.63, "rms_fermi_velocity_1e5_m_per_s": 5.69, "resistivity_times_mean_free_path_1e-16_ohm_m2": 13.6, "lowest_plasma_frequency_eV": 4.09, "highest_plasma_frequency_eV": 4.87, "resistivity_times_mean_free_path_along_best_axis_1e-16_ohm_m2": 12.4, "resistivity_times_mean_free_path_along_worst_axis_1e-16_ohm_m2": 16.9}, "ground_state": {"method": "r²SCAN", "program": "dft", "energy_above_hull_meV_per_atom": 101, "magnetic_order": "none"}, "notes_on_the_results": {"notes": ["The plasma frequency is 4.87 eV in the ab plane and 4.09 along c, with a root mean square of 4.63. On their own k-mesh, these sums have 0.49 states per eV and atom at the Fermi level.", "The resistivity times λ is 12.4 × 10⁻¹⁶ Ω m² in the ab plane and 16.9 along c, with a harmonic mean of 13.6."]}, "run_times": {"this_property": ["r²SCAN single point with band energies, 2 runs (6 atoms, 448 k-points): 21 s (bands at 70 k-points) and 25 s (bands at 168 k-points) on 4 vCPUs (Intel Xeon).", "r²SCAN single point with band energies, 5 runs (6 atoms, 448 k-points): from 6 s to 9 s (both of those: bands at 320 k-points) on 16 vCPUs (AMD EPYC), summing to 36 s.", "BoltzTraP2, band interpolation and Boltzmann transport, 4 runs (6 atoms, 4 bands): from 6 s (70 irreducible k-points) to 10 s (900 irreducible k-points) on 4 vCPUs (Intel Xeon), summing to 28 s.", "Together these used 15 vCPU-minutes."]}}